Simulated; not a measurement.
{"formula": "Ga3AlP4", "space_group": "I-42m", "property": "self-trapping of a carrier as a small polaron", "of": {"carrier": "hole"}, "method": {"name": "r²SCAN supercell at one k-point, searched from several distortions in PBEsol, with the carrier's self-interaction avoided by taking its energy from an orbital of the distorted, neutral cell and its forces from a run with a twentieth of it", "program": "VASP 6.6.1, with our DFT code for the permittivities", "known_error": "In 34 cases in oxides and halides, of which only three were free holes, it agreed with measurement on whether a carrier traps itself."}, "notes": ["The supercell has 48 atoms, and its images lie 10.2 Å apart. In that cell, at one mean-value k-point, away from Γ, VASP relaxed three starting distortions with PBEsol, in which none bound the hole, and then the likeliest of them with r²SCAN. In r²SCAN, at that k-point, the undistorted cell's highest filled orbital is 74% on P and 23% on Ga, counting only what lies within spheres about the atoms.", "A starting distortion around a single atom was calculated for P and Ga, and for no other element.", "The remaining notes are on the crystal's structure and ground state.", "The gap in r²SCAN is typically 20 to 30% too narrow, by our tests."], "structure": {"cell": {"a": 5.459, "c": 10.918}, "sites": [["Ga", "2a", 0, 0, 0], ["Ga", "4d", 0, 0.5, 0.25], ["Al", "2b", 0, 0, 0.5], ["P", "8i", 0.2503, 0.2503, 0.375]], "relaxed_in": "r²SCAN", "starting_structure": "a calculated one from the Alexandria database"}, "values": {"trapping_energy_eV": 0.0}, "ground_state": {"method": "r²SCAN", "program": "our DFT code", "energy_above_hull_meV_per_atom": 3, "magnetic_order": "none"}, "notes_on_the_results": {"notes": ["No self-trapped hole was found. From the likeliest starting structure it spread too far to count as localised in both functionals, even when the forces that it exerts on the atoms were artificially increased. So the trapping energy is given as 0. A large polaron, wider than the cell, isn't ruled out."]}, "run_times": {"this_property": ["Our DFT code, r²SCAN single point (8 atoms, 75 k-points): 3 s on 4 vCPUs (AMD EPYC 9R45).", "Our DFT code, r²SCAN DFPT Γ-point phonons, permittivity and Born charges with their ground state (8 atoms, 5×5×5 k-mesh, further k-points of its own for the field's response): 97 s on 4 vCPUs (Intel Xeon Platinum 8259CL)."]}}